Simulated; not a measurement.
{"formula": "RbCmTe4", "space_group": "P4/nbm", "property": "Bader charges", "method": {"name": "r²SCAN+rVV10, with Bader's analysis of the density", "program": "our DFT code", "known_error": "In our tests on over 100 crystals, our DFT code's and VASP's mean charges of an element differed by 0.01 e in the median, and by about 0.3 e at most, in perchlorates, where our DFT code's match a calculation with all the electrons."}, "notes": ["A Bader charge is not an oxidation state: in a salt it's usually smaller, and in an alloy it also counts how the atoms share the space.", "Our own script averages the atoms' charges, and gives any maximum of the density on a bond between two like atoms of a non-metal or metalloid to those atoms.", "The values leave out spin–orbit coupling.", "The remaining notes are on the crystal's structure and ground state.", "Nearly all the compounds of Cm from which the hull is built are copies of like elements' compounds, so a missing competing phase is likelier than usual.", "Without spin–orbit coupling, a narrow gap in r²SCAN+rVV10 of a compound of Sb, Te, Hg or Tl can be too wide as well as too narrow.", "r²SCAN+rVV10 can choose the wrong magnetic order, or give one to a crystal that really has none."], "caution": "The crystal's structure or ground state is in some doubt; see the notes after the results.", "values": {"mean_charges_e": {"Rb": 0.79, "Cm": 1.61, "Te": -0.6}, "mean_basin_volumes_Å3": {"Rb": 29.8, "Cm": 21.5, "Te": 40.7}}, "structure": {"origin_choice": 2, "cell": {"a": 6.894, "c": 9.008}, "sites": [["Rb", "2a", 0.25, 0.25, 0], ["Cm", "2b", 0.25, 0.25, 0.5], ["Te", "8m", 0.1066, 0.8934, 0.2934]], "relaxed_in": "r²SCAN+rVV10", "starting_structure": "a calculated one, made by putting other elements into a structure from the Materials Project or the Crystallography Open Database, with its cell estimated from like compounds, by learned potentials and a fit to DFT's volumes"}, "ground_state": {"method": "r²SCAN+rVV10", "program": "our DFT code", "energy_above_hull_meV_per_atom": 0, "magnetic_order": "antiferromagnetic"}, "notes_on_the_results": {"notes": ["The remaining notes are on the crystal's structure and ground state.", "The ground state's band edges weren't searched for again with spin–orbit coupling, so its gap with that may be too wide."]}, "run_times": {"this_property": ["Our DFT code, r²SCAN+rVV10 single point with Bader charges (24 atoms, 48 k-points, spin-polarised): 80 s on 16 vCPUs (Intel Xeon)."]}}